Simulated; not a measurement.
{"formula": "Mo2N", "space_group": "I4_1/amd", "property": "relaxed structure and ground state", "method": {"name": "r²SCAN+D3", "program": "dft", "in_general": "The crystal is relaxed with density functional theory in a plane-wave PAW code, using r²SCAN+D3, with spin. That is r²SCAN, a meta-GGA functional, with the D3(BJ) correction for dispersion forces. DFT starts from a learned potential's guess (PET-MAD or PET-OMat) where that lies near the starting structure, and from the starting structure too where the guess goes far. A few collinear magnetic orders are tried wherever a moment survives, and the relaxation keeps the starting symmetry unless such an order lowers it. All this is at 0 K, for perfectly ordered crystals, without zero-point energy, spin–orbit coupling or a Hubbard U. D3 adds an attraction between pairs of atoms, whose strength goes by their elements and their numbers of neighbours. It is used with Becke–Johnson damping and without its three-body term. D4 has one, but its pair terms differ too, since they depend on charges and have other fitted numbers. In the binding between layers, chains or molecules, that difference outweighed the triples in about half of 38 crystals that we compared. For some elements the pairs' strength can change abruptly with the number of neighbours, which put steps of up to 75 meV per atom in the energies of their measured crystals as we scaled the cells. Such steps turned up with Cr, Mn, Fe, Co, Ni, Ge, Mo, Tc, Ru, Pd, In, Sn, W, Re, Tl and Pb, though seldom with some of them."}, "notes": ["The dispersion term of r²SCAN+D3 can change abruptly with an atom's number of neighbours. As we scaled measured crystals' cells, this put steps of up to 13 meV per atom in the energies of some with Mo. We didn't check this crystal or its elements' references for such a step. One could make its cell and energy wrong."], "structure": {"origin_choice": 2, "cell": {"a": 4.241, "c": 7.887}, "sites": [["Mo", "8e", 0, 0.25, 0.139], ["N", "4a", 0, 0.75, 0.125]], "relaxed_in": "r²SCAN+D3", "starting_structure": "a measured one from the Crystallography Open Database", "before_relaxation": {"space_group": "I4_1/amd", "origin_choice": 2, "cell": {"a": 4.2, "c": 8}, "sites": [["Mo", "8e", 0, 0.25, 0.133], ["N", "4a", 0, 0.75, 0.125]]}}, "values": {"volume_Å3_per_atom": 11.82, "density_g_per_cm3": 9.64, "formation_energy_eV_per_atom": -0.356, "band_gap_eV": 0.0, "magnetic_order": "none"}, "measured": ["Measured at an unlisted temperature: a = 4.200 Å and c = 8.000 Å (Monatshefte für Chemie 101, 127, 1970; COD 1541975). The relaxed volume is 0.5% larger. In the measured cell, the relaxed fractional coordinates put every atom within 0.05 Å of its measured place."], "notes_on_the_results": {"notes": ["Relaxed Mo₂N: space group I4_1/amd, 6 atoms in the primitive cell, 11.82 Å³ per atom, 9.64 g/cm³", "Neighbours: Mo has 3 N (1 at 2.08 and 2 at 2.12 Å) and 12 Mo at 2.75 to 3.05 Å. N has 6 Mo (2 at 2.08 and 4 at 2.12 Å) [NMo₆ octahedron].", "Formation energy: −0.356 eV per atom, from bcc Mo (space group Im-3m) and N₂ molecules.", "Magnetism: no moments. No lower state came from starting with parallel or opposed spins.", "Band gap (r²SCAN+D3): none, so it is a metal. The density of states at the Fermi level, averaged over about 0.1 eV, is 0.66 per eV per atom."]}, "run_times": {"this_calculation": ["r²SCAN+D3 single point, 11 runs: from 3 s (6 atoms, 432 k-points, light settings) to 8 s (12 atoms, 216 k-points, spin-polarised, light settings) on 4 vCPUs (AMD EPYC), summing to 61 s.", "r²SCAN+D3 single point (12 atoms, 216 k-points, spin-polarised, light settings): 5 s on 16 vCPUs (AMD EPYC).", "r²SCAN+D3 relaxation (6 atoms, 600 k-points, 5 steps): 5 s on 4 vCPUs (AMD EPYC).", "r²SCAN+D3 relaxation (6 atoms, 12×12×12 k-mesh, 4 steps): 4 s on 16 vCPUs (AMD EPYC).", "r²SCAN+D3 single point with band energies (6 atoms, 600 k-points, bands at 301 k-points): 8 s on 4 vCPUs (AMD EPYC).", "s-dftd3, D3 dispersion energies at several volumes (6 atoms): 1 s on 4 vCPUs (AMD EPYC).", "Together these used 7.4 vCPU-minutes."]}}